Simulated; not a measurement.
{"formula": "Ca3Pt2Au", "space_group": "P4/mmm", "property": "optical response and colour of a metal", "method": {"name": "r²SCAN", "program": "dft", "known_error": "In our tests on 21 metals, its reflectance near 633 nm missed the measured one by 4 percentage points in the median, but by 19 to 28 in copper, TiN and AuAl₂, and in an earlier test by 38 in VN."}, "notes": ["The spectrum is that of independent particles, without local fields or spin–orbit coupling. The free electrons' damping isn't calculated, but taken as 0.1 eV. The transitions between bands are smeared by 0.1 eV, and their lifetimes, which would smooth peaks and dips, are left out.", "A reflectance is a flat surface's at normal incidence, and the colour is that of its mirror reflection in daylight. They and ε are means over polarisations. The film is free-standing and has that mean ε, and the sunlight is AM1.5G. The sphere is far smaller than the wavelength, and a value for a range is a mean over photon energy.", "The lowest plasmon is taken as the first energy at which ε₁ rises through zero with an ε₂ under 2, or under 5 if that zero is sharp. The strongest peak of energy loss can lie far higher. Over 8 eV ε₁ often grazes zero, so the plasmon can be many eV wide, and another zero could have counted. Its energy hasn't been tested against measurement."], "values": {"unscreened_plasma_energy_of_free_electrons_eV": 5.23, "least_unscreened_plasma_energy_over_polarisations_eV": 5.02, "polarisation_of_plasmon_and_onset": "none, as they are those of the mean ε", "lowest_plasmon_eV": 10.87, "interband_onset_eV": null, "reflectance_percent": {"450 nm": 56, "550 nm": 68, "633 nm": 75, "650 nm": 75}, "permittivity_at_633_nm": {"ε1": -15, "ε2": 13}, "interband_ε2": {"0.5 eV": 17, "0.75 eV": 14, "1 eV": 21, "1.25 eV": 37, "1.5 eV": 39, "2 eV": 12, "3 eV": 5.3, "5 eV": 4.3}, "plasmonic_quality_−ε1/ε2_at_633_nm": 1.2, "colour_CIELAB": {"L*": 86, "a*": 1, "b*": 10, "C*": 10}, "sunlight_absorbed_by_an_opaque_piece_percent": 34, "daylight_through_a_10_nm_film_percent": 36, "width_of_hyperbolic_range_eV": 0.0, "absorption_of_a_small_sphere_in_water_um2_per_um3": {"400 to 700 nm": 31, "700 to 1350 nm": 3.9}, "mean_interband_ε2_from_800_to_2500_nm": 26}, "structure": {"cell": {"a": 3.517, "c": 10.55}, "sites": [["Ca", "1a", 0, 0, 0], ["Ca", "2g", 0, 0, 0.3201], ["Pt", "2h", 0.5, 0.5, 0.1624], ["Au", "1d", 0.5, 0.5, 0.5]], "relaxed_in": "r²SCAN", "starting_structure": "a calculated one from the Alexandria database"}, "ground_state": {"method": "r²SCAN", "program": "dft", "energy_above_hull_meV_per_atom": 33, "magnetic_order": "none"}, "notes_on_the_results": {"notes": ["The free electrons' plasma energy is 5.23 eV (5.3 across c and 5.0 along c). The mean ε₁ first rises through zero at 0.96 eV, but with an ε₂ of 22 that is too damped to count as a plasmon. The lowest zero that is sharp, or has little loss, is the plasmon at 10.87 eV. By axis, the lowest plasmons are: none under 8 eV (a zero at 0.93 eV is too damped) across c and 7.63 eV (a zero at 1.01 eV is too damped) along c.", "Up to 8 eV, the mean ε₂ of the transitions between bands has local peaks of 41 at 1.4 eV and 6.3 at 5.7 eV. It is already over 1 at 0.3 eV, the lowest energy that is looked at, so no onset is given. A clear window, in which it stays under 1 just above the plasmon, is looked for only where the plasmon lies under 5 eV.", "At 633 nm, depending on the polarisation, it reflects 75% across c and 73% along c, a contrast of 2 points.", "Between 0.5 and 5 eV, a small sphere of it in water absorbs with its most prominent peak at 3.92 eV, where its cross-section for each volume is 69 μm² per μm³ and ε is −0.72 + 3.7i. The sphere's plasmon needs ε₁ near −3.5 and a small ε₂.", "From 1.23 eV to 1.49 eV, ε₁ is negative for one polarisation and positive for another, and that is the widest of several such stretches. But to count as hyperbolic it has to be larger in size than ε₂ in both, and no such range is 0.05 eV wide. Within that stretch it comes nearest at 1.40 eV, where ε is −13 + 39i across c and 16 + 47i along c."]}, "run_times": {"this_property": ["r²SCAN single point with independent-particle optics (6 atoms, 432 k-points, 107 bands, k·p interpolation between the k-points): 60 s on 4 vCPUs (AMD EPYC)."]}}